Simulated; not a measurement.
{"film": "amorphous In–Zn oxide (In:Zn = 1:3)", "defect": "an oxygen vacancy", "method": "Plane-wave PAW DFT in VASP 6.6.1, with the potentials In_d, Ga_d_GW, Zn, O and H, at 450 eV, in a periodic amorphous cell of about 72 metal atoms, made self-consistent at the one k-point (¼, ¼, ¼). Each run begins with a rough one in PBEsol, which in a charged cell gives a BRMIX warning, as it starts from neutral atoms. Every run is a single point at a structure that r²SCAN relaxed in our DFT code, in a cell that a learned potential had quenched. A defect's structure is a minimum from a search about one site. It needn't be the lowest there, nor its charge the stable one. The cell has one defect for about 100 O, and a uniform background cancels any charge. Its O are matched to the perfect film's by the least movement, which also names any vacant site, and a distance from the defect is from the nearest of that site and its H. The O K edge is the absorption of X-rays by one O's 1s electron, in the dipole approximation, as the mean of three polarisations. The cell is made self-consistent, without spin, with a whole 1s electron or half of one taken from that O and from the cell, in the meta-GGA r²SCAN or LAK. With that density held, the empty levels are found at four special k-points. A line's energy is its level, plus the cost in total energy of the whole hole in the same functional, plus one constant for each method, which puts crystalline ZnO's highest peak at 537.6 eV, the median of seven published spectra, which span 1.1 eV. Lines are Gaussians, 1 eV wide at half height, and there are no vibrations or excitations of a second electron. Everything is for 528 to 548 eV. The edge is where the cross-section first reaches 0.25 Mb, the mean energy is weighted by it, and a peak is a maximum that stands out by 3% of the highest. An initial-state shift is the depth of r²SCAN's 1s level with no hole, less the mean in the perfect cell. For that, the levels of the half of the atoms that lie furthest from the defect are aligned with the perfect cell's. The O is the hydroxyl's, or at a vacancy the one within 4 Å whose level the vacancy changes most, up or down. It's compared with the O at the same site of the perfect film. A film's spectrum would be the mean over all its O. In, Ga and Zn count as bonded to O within 2.65, 2.35 and 2.5 Å, and to H within 2.45, 2.2 and 2.25, and H to O within 1.3.", "film's_making": "The film is modelled by 7 cubic, periodic and stoichiometric cells of 153 atoms, with no surface and no hydrogen of their own. A learned potential cooled each from a melt, at 30 K/ps from 1,900 to 700 K, at no pressure. Most compositions were cooled more slowly, but those like this one then tend to crystallise. 3 more of this film's cells were dropped for beginning to crystallise. r²SCAN relaxed the cells to zero pressure, though a cube keeps a shear stress of about 1 GPa, and aged them: it put a vacancy (neutral, and +2) or a proton at each O, or a hydride beside each metal atom, relaxed, undid that and relaxed again, and kept any form that was over 0.04 eV lower with no O–O or metal–metal bond. A wider search can still find lower ones. A sputtered or ALD film isn't made so, and its structure may differ.", "known_errors": "At three sites in r²SCAN with a whole hole, a 3×3×3 mesh in place of the four k-points changed the cross-section by 1% on average, and moved the edge and peaks by at most 0.1 eV, though a faint peak can come or go. No larger cell was tried, and no second code has repeated a spectrum.", "lab_check": "Six measured peaks of crystalline β-Ga₂O₃, In₂O₃ and Mg(OH)₂ were compared with our nearest ones. On the scale that we had fixed beforehand, from the highest peaks of ZnO and MgO, r²SCAN's with a whole hole were 1.0 eV off on average, or 30% of the peaks' spacing, which misses our bar of 15%. That matched different peaks of MgO, so after seeing the spectra we set the scale here on ZnO alone. On it the miss is 0.5 eV (15%) with a whole hole in either functional, which is no fresh test. Half a hole does as well on the oxides, but gives no separate first peak in the hydroxide. The heights weren't checked, and we found no measured spectrum of a film like these or of a defect.", "series": "O K edges: oxygen vacancies in amorphous In–Zn oxide (In:Zn = 1:3)", "cell": {"name": "cell 6, site 74", "atoms_with_no_defect": "In18 Zn54 O81", "side_Å": 12.46, "film's_density_g/cm³": 6.03}, "charge": "0", "metals_about_the_vacant_site_in_the_perfect_film": "In2Zn2", "atoms_within_4_Å_of_the_defect_or_described_below,_by_their_numbers_in_this_cell,_xyz_in_Å": "the vacant site: 0.00 0.00 0.00; Zn 45: -0.14 0.99 1.49; In 9: 0.56 -2.10 0.17; In 12: -2.18 -0.39 0.32; Zn 68: 2.12 0.64 -0.98; O 138: 2.49 -0.76 0.27; O 123: -2.24 -0.07 -1.81; O 104: -2.07 1.09 1.85; O 92: -1.72 -2.42 0.69; Zn 51: 2.14 -0.52 2.20; O 150: 0.51 -2.45 -1.89; O 127: 0.85 -2.06 2.29; Zn 65: -1.07 -1.46 -2.63; O 121: 0.55 2.81 1.45; O 133: 0.81 0.57 3.25; Zn 48: -1.99 1.65 -2.61; O 84: 2.15 0.92 -2.85; O 78: 2.87 2.41 -0.70", "about_this_form": ["In r²SCAN this form's highest filled level lies over the conduction edge or within 0.3 eV of it, so in a larger cell the band may take its electrons."], "O": "atom 138", "is": "the most changed O within 4 Å", "neighbours_(and_how_many_O_each_metal_has)": "Zn at 1.91 Å (3 O), Zn at 1.98 Å (4 O), Zn at 2.10 Å (4 O), In at 2.36 Å (5 O)", "from_the_defect_Å": 2.61, "in_the_perfect_film": "Zn at 1.96 Å (4 O), Zn at 2.00 Å (4 O), Zn at 2.01 Å (4 O), In at 2.37 Å (6 O)", "moved_from_there_Å": 0.14, "initial-state_shift_in_r²SCAN_eV": 0.71, "of_which_the_change_from_the_perfect_film_eV": 0.52, "absorption_in_the_perfect_film": {"cross-section_in_Mb_at_every_0.5_eV_from_528_eV": {"r²SCAN, whole hole": "0.00 0.00 0.00 0.00 0.00 0.02 0.06 0.18 0.37 0.58 0.83 0.99 0.98 0.95 0.90 0.85 0.87 0.89 0.88 0.76 0.61 0.52 0.45 0.43 0.41 0.37 0.34 0.33 0.33 0.36 0.39 0.42 0.45 0.44 0.44 0.46 0.48 0.47 0.43 0.40 0.39", "r²SCAN, half a hole": "0.00 0.00 0.00 0.00 0.01 0.05 0.13 0.26 0.40 0.57 0.75 0.88 0.97 1.06 1.02 0.99 1.02 1.09 1.09 1.00 0.88 0.72 0.62 0.57 0.50 0.44 0.41 0.39 0.42 0.43 0.46 0.51 0.51 0.51 0.52 0.54 0.56 0.53 0.49 0.46 0.43", "LAK, whole hole": "0.00 0.00 0.00 0.00 0.00 0.02 0.07 0.20 0.40 0.61 0.86 0.99 0.95 0.92 0.87 0.82 0.84 0.86 0.83 0.71 0.59 0.51 0.43 0.41 0.40 0.36 0.33 0.32 0.31 0.33 0.37 0.40 0.44 0.44 0.43 0.45 0.49 0.47 0.43 0.39 0.38"}, "peaks_in_eV_(and_Mb)": {"r²SCAN, whole hole": "533.6 (1.00), 536.7 (0.90), 546.1 (0.49)", "r²SCAN, half a hole": "534.6 (1.06), 536.7 (1.11), 545.9 (0.56)", "LAK, whole hole": "533.5 (0.99), 536.5 (0.86), 546.1 (0.49)"}, "edge_eV": {"r²SCAN, whole hole": 531.71, "r²SCAN, half a hole": 531.48, "LAK, whole hole": 531.63}, "mean_energy_eV": {"r²SCAN, whole hole": 538.54, "r²SCAN, half a hole": 538.67, "LAK, whole hole": 538.49}}, "absorption_with_the_defect": {"cross-section_in_Mb_at_every_0.5_eV_from_528_eV": {"r²SCAN, whole hole": "0.00 0.00 0.00 0.00 0.00 0.02 0.09 0.31 0.60 0.79 0.87 0.86 0.83 0.91 0.89 0.83 0.84 0.84 0.78 0.68 0.56 0.47 0.40 0.35 0.35 0.34 0.32 0.31 0.31 0.34 0.40 0.45 0.46 0.44 0.46 0.52 0.56 0.53 0.46 0.41 0.41", "r²SCAN, half a hole": "0.00 0.00 0.00 0.00 0.02 0.08 0.24 0.49 0.70 0.80 0.81 0.79 0.90 1.06 1.06 1.04 1.04 1.01 0.98 0.89 0.76 0.61 0.50 0.46 0.44 0.41 0.37 0.35 0.37 0.43 0.48 0.52 0.50 0.50 0.55 0.61 0.63 0.56 0.51 0.49 0.45", "LAK, whole hole": "0.00 0.00 0.00 0.00 0.00 0.02 0.12 0.36 0.63 0.78 0.86 0.85 0.83 0.89 0.85 0.80 0.79 0.78 0.73 0.65 0.54 0.46 0.38 0.34 0.34 0.34 0.31 0.30 0.29 0.32 0.38 0.43 0.45 0.43 0.45 0.52 0.56 0.52 0.44 0.40 0.40"}, "peaks_in_eV_(and_Mb)": {"r²SCAN, whole hole": "533.2 (0.89), 534.7 (0.92), 543.9 (0.46), 546.0 (0.56)", "r²SCAN, half a hole": "534.7 (1.08), 545.8 (0.63)", "LAK, whole hole": "533.2 (0.87), 534.5 (0.89), 546.0 (0.56)"}, "edge_eV": {"r²SCAN, whole hole": 531.4, "r²SCAN, half a hole": 531.03, "LAK, whole hole": 531.3}, "mean_energy_eV": {"r²SCAN, whole hole": 538.52, "r²SCAN, half a hole": 538.48, "LAK, whole hole": 538.46}}, "change_from_the_perfect_film_eV": {"edge": {"r²SCAN, whole hole": -0.31, "r²SCAN, half a hole": -0.44, "LAK, whole hole": -0.33}, "mean energy": {"r²SCAN, whole hole": -0.02, "r²SCAN, half a hole": -0.19, "LAK, whole hole": -0.02}}, "run_times": ["r²SCAN ground state, with core levels and field gradients, in VASP, 2 runs (152 to 153 atoms): 527 to 536 s each on 16 vCPUs (AMD EPYC, Intel Xeon).", "r²SCAN single point with a core hole, and its absorption at that density, in VASP, 2 runs (152 to 153 atoms): 1,756 to 2,159 s each on 16 vCPUs (Intel Xeon).", "r²SCAN single point with half a core hole, and its absorption at that density, in VASP, 2 runs (152 to 153 atoms): 1,535 to 1,789 s each on 16 vCPUs (AMD EPYC, Intel Xeon).", "LAK single point with a core hole, and its absorption at that density, in VASP, 2 runs (152 to 153 atoms): 1,800 to 1,929 s each on 16 vCPUs (Intel Xeon).", "LAK ground state, with core levels and field gradients, in VASP, 2 runs (152 to 153 atoms): 553 to 790 s each on 16 vCPUs (AMD EPYC, Intel Xeon)."]}